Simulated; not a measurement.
{"series": "Guests making the same hops into vacancies of amorphous W₆₄B₂₀N₁₆, in which only the guest changes", "guest": "K", "host": "amorphous W₆₄B₂₀N₁₆", "what": "One K atom on a site of W, hopping into a vacancy of that site's element beside it. A real glass needn't diffuse by vacancies, which can close up, above all when it's warm.", "method": "Plane-wave PAW DFT in our DFT code, in neutral cells at the host's own lattice, with a Gaussian smearing of 0.1 eV and no vibrational terms. r²SCAN relaxed the atoms to about 0.025 eV/Å, and ran climbing-image elastic bands to 0.06, at the one k-point (¼, ¼, ¼) and without the program's default test that a top has only one unstable direction. Its energies are single points with a search for lower electronic states, on a shifted 2×2×2 mesh, with a smooth cutoff centred on 510 eV, and are extrapolated to no smearing. PBEsol and RPBE have the same structures, scaled to the host's volume in that functional, with no relaxation or search of their own, so a very low barrier can come out negative. They start from r²SCAN's state, or for a foreign guest from V to Ni afresh, with a moment on it.", "search": "The learned potential PET-MAD-S 1.6 tried 24 random vacancies, each with up to three of its nearest like atoms. 24 stayed open at both ends of a hop with a barrier, and each took its easiest such hop. r²SCAN ran 12 of them for the host's own atom, and these are among those that it confirmed. So they aren't a fair sample of all its sites, and probably favour that atom over a guest. A guest starts from that atom's band. The potential also relaxed three bowed paths for it, and r²SCAN ran the lowest that went another way, if that was about as low. Other neighbours' hops, and the vacancy's way back round the guest, weren't tried.", "definitions": "The substitution energy is that of exchanging a host atom for the guest, with both elements as reservoirs. It and the binding count from any lower state to which the host relaxed once its atom was put back (host_settled_by_eV). A vacancy's formation energy is against its own element too. The binding is positive where the guest makes the vacancy cheaper to form. The barrier is the path's top over its start. The activation over the host's own atom is the guest's barrier, less that atom's on the same hop and less the binding. An element's reference is its crystal, relaxed in each functional: body-centred cubic K; body-centred cubic W. A rate is (kT/h) exp(−barrier/kT), with that prefactor assumed, for a guest that is already at the start. It ignores the hop back, and so is no rate of diffusion. Neighbours lie within 0.45 Å of the sum of the two covalent radii. Charges and volumes are Bader's, and are null where the program warned of unstable basins at or beside the guest, and for Be, whose charges proved erratic. Moments are Hirshfeld's, and in a host that is otherwise no magnet a small one on the cell alone may be an artefact. atoms_near lists those within 3.6 Å of the guest, by their x, y and z from it in Å. band is at the one k-point, and gives each image's distance of the guest from its start in Å, and its energy in eV. Of the other bands, an unfinished one was usually stopped as too high, so its top is no saddle, and one to no well ends under 0.05 eV below its top. band's_warnings are the program's own codes. estimated_change_at_a_relaxed_volume_eV comes from the pressures and the bulk modulus, and isn't included in any value.", "lab_check": "This sort of host hasn't been checked. In metallic glasses, changes between guests in the main method's mean activation over the host's own atom missed those in measured activation energies of diffusion by 105% of their size.", "known_errors": "Sites differ, and one guest's barriers in one host scatter by a median 60% of their mean. A missed path leaves a barrier too high. Twice as many bowed paths from another seed moved 48 barriers by a mean of 0.000 eV (0.0% of their mean size). Going from the one k-point to the mesh moved 1309 barriers of voids and vacancies by a mean of 0.05 eV (5% of their mean size), and a 3×3×3 mesh then moved 16 voids' barriers by a mean of 0.02 eV (1% of their mean size). VASP's r²SCAN, on the same structures, differed from 23 barriers by a mean of 0.005 eV (0.5% of their mean size). The test of a top's order left 13 voids' barriers unchanged, 12 of them in metallic glasses. Three more, in trial cells of nitrides, gave no comparison, as the repeat found a lower start. No larger cell was tried.", "the_host": {"cells": "3 periodic cells with no surface, chosen from four or five for a low energy and no strong Bragg peak, though so small a cell can be partly ordered or demixed. Learned potentials quenched them from the melt (NEP89, under 1 GPa, at about 10 and 200 K/ps; PET-MAD-S 1.6 at about 400 K/ps), with springs to keep hot anions from pairing. The learned PET-MAD-S 1.6 annealed each briefly and kept whichever of 630 or more local disturbances, swaps of unlike atoms among them, lowered it, and r²SCAN relaxed it to about zero stress. Such a glass can still settle further, and a deposited film can be more porous, less pure or crystalline.", "atoms_in_a_cell": {"B": 22, "N": 18, "W": 70}, "in_r²SCAN_without_spin": {"density_g_cm3": 16.06, "one_cell's_rough_bulk_modulus_GPa": 290, "states_at_the_Fermi_level_per_eV_and_atom": 0.43, "mean_Bader_charges_e": {"B": -0.95, "N": -1.54, "W": 0.7}}}, "over_the_hops": {"on_W_sites": {"substitution_energy_eV": {"count": 4, "mean": {"r²SCAN": 4.85, "PBEsol": 4.92, "RPBE": 5.07}, "r²SCAN's_range": [4.21, 5.88], "r²SCAN's_standard_error": 0.36, "methods'_agreement_beyond_0.05_eV": {"on_each_member's_sign": {"agree": 4, "disagree": 0}, "on_each_pair's_order": {"agree": 5, "disagree": 0, "too_close_to_tell": 1}}}, "binding_to_the_vacancy_eV": {"count": 1, "mean": {"r²SCAN": 1.32, "PBEsol": 1.35, "RPBE": 1.34}, "methods'_agreement_beyond_0.05_eV": {"on_each_member's_sign": {"agree": 1, "disagree": 0}}}, "barrier_eV": null, "activation_over_the_host's_own_atom_eV": null}}, "hops": [{"hop": 1, "cell": 2, "between_sites_of": "W", "no_barrier": "From both sites the guest relaxed to within 1 Å of one place, so it makes no hop between them.", "no_binding": "The guest's places with and without the vacancy are 1.6 Å apart, so the difference between two sites might count as binding.", "doubts": ["Some of these results are doubtful; see the notes after them."], "substitution_energy_eV": {"r²SCAN": 4.21, "PBEsol": 4.27, "RPBE": 4.52}, "barrier_of_the_host's_own_atom_eV": {"r²SCAN": 1.01, "PBEsol": 0.71, "RPBE": 0.78}, "vacancy's_formation_energy_with_no_guest_eV": {"r²SCAN": 1.49, "PBEsol": 1.82, "RPBE": 1.51}, "in_r²SCAN": {"with_no_vacancy": {"distance_from_the_site_Å": 0.5, "neighbours": {"B": {"count": 3, "shortest_Å": 2.54, "mean_Å": 2.84}, "N": {"count": 3, "shortest_Å": 2.28, "mean_Å": 2.54}, "W": {"count": 14, "shortest_Å": 2.68, "mean_Å": 3.23}}, "charge_e": 0.56, "volume_Å³": 12.3, "moment_μB": 0.0}, "at_the_start": {"neighbours": {"B": {"count": 4, "shortest_Å": 2.6, "mean_Å": 2.88}, "N": {"count": 3, "shortest_Å": 2.64, "mean_Å": 2.76}, "W": {"count": 13, "shortest_Å": 2.61, "mean_Å": 3.33}}, "charge_e": 0.61, "volume_Å³": 13.4, "moment_μB": 0.0, "atoms_near": "B -1.07 2.29 -0.59; W 0.64 -0.35 -2.50; N -0.21 -2.62 0.15; N -1.61 -0.69 -2.13; W 1.03 -1.98 1.69; N 2.40 -1.59 0.17; B -2.41 0.14 1.59; B 1.88 1.89 -1.19; W -1.26 2.24 1.60; B 1.52 -0.04 2.69; W -0.71 -0.07 3.03; W 3.05 0.04 -1.22; W -1.92 -2.32 1.33; W 1.45 -2.83 -1.08; W -1.58 1.42 -2.61; W 0.77 3.51 0.12"}}, "notes_on_the_results": {"doubts": ["At the start, a host atom lies over 1 Å from its place in the hop of the host's own atom."]}}, {"hop": 2, "cell": 2, "between_sites_of": "W", "no_barrier": "From both sites the guest relaxed to within 1 Å of one place, so it makes no hop between them.", "no_binding": "The guest's places with and without the vacancy are 2.1 Å apart, so the difference between two sites would count as binding.", "doubts": ["At the start, the guest lies over 1 Å from its place in the hop of the host's own atom."], "substitution_energy_eV": {"r²SCAN": 5.88, "PBEsol": 5.87, "RPBE": 6.02}, "barrier_of_the_host's_own_atom_eV": {"r²SCAN": 1.18, "PBEsol": 1.02, "RPBE": 1.04}, "vacancy's_formation_energy_with_no_guest_eV": {"r²SCAN": 1.67, "PBEsol": 1.92, "RPBE": 1.61}, "in_r²SCAN": {"with_no_vacancy": {"distance_from_the_site_Å": 0.3, "neighbours": {"B": {"count": 4, "shortest_Å": 2.62, "mean_Å": 2.83}, "N": {"count": 1, "shortest_Å": 2.31, "mean_Å": 2.31}, "W": {"count": 12, "shortest_Å": 2.67, "mean_Å": 3.08}}, "charge_e": 0.48, "volume_Å³": 11.8, "moment_μB": 0.0}, "at_the_start": {"neighbours": {"B": {"count": 2, "shortest_Å": 2.48, "mean_Å": 2.54}, "N": {"count": 2, "shortest_Å": 2.69, "mean_Å": 2.73}, "W": {"count": 14, "shortest_Å": 2.84, "mean_Å": 3.4}}, "charge_e": 0.59, "volume_Å³": 13.8, "moment_μB": 0.0, "atoms_near": "B -0.54 1.87 1.53; B -1.00 -1.97 -1.37; N 2.02 0.21 1.78; N 0.80 0.29 -2.63; W -2.70 -0.88 0.12; W 2.65 -1.17 0.56; W 2.18 1.31 -1.54; W 1.58 -1.58 -2.04; W -2.45 1.88 0.40; W 0.41 3.13 0.06; W 0.61 -3.14 -0.27; N 0.13 -2.77 1.65; W -1.67 0.55 2.80; W 1.16 1.69 2.83; B -3.13 0.56 -1.51"}}}, {"hop": 3, "cell": 3, "between_sites_of": "W", "no_barrier": "From both sites the guest relaxed to within 1 Å of one place, so it makes no hop between them.", "substitution_energy_eV": {"r²SCAN": 4.65, "PBEsol": 4.73, "RPBE": 4.85}, "binding_to_the_vacancy_eV": {"r²SCAN": 1.32, "PBEsol": 1.35, "RPBE": 1.34}, "barrier_of_the_host's_own_atom_eV": {"r²SCAN": 0.77, "PBEsol": 0.74, "RPBE": 0.65}, "vacancy's_formation_energy_with_no_guest_eV": {"r²SCAN": 1.85, "PBEsol": 2.05, "RPBE": 1.83}, "in_r²SCAN": {"with_no_vacancy": {"distance_from_the_site_Å": 0.2, "neighbours": {"B": {"count": 1, "shortest_Å": 2.68, "mean_Å": 2.68}, "N": {"count": 2, "shortest_Å": 2.34, "mean_Å": 2.34}, "W": {"count": 14, "shortest_Å": 2.7, "mean_Å": 3.21}}, "charge_e": 0.54, "volume_Å³": 12.4, "moment_μB": 0.0}, "at_the_start": {"neighbours": {"B": {"count": 1, "shortest_Å": 2.88, "mean_Å": 2.88}, "N": {"count": 2, "shortest_Å": 2.4, "mean_Å": 2.53}, "W": {"count": 14, "shortest_Å": 2.61, "mean_Å": 3.29}}, "charge_e": 0.58, "volume_Å³": 13.6, "moment_μB": 0.0, "atoms_near": "N -0.55 2.15 -0.92; W 0.20 -2.58 0.31; N 2.01 0.93 -1.47; B 1.70 -1.94 -1.28; W -1.67 2.39 0.68; W -1.96 1.03 -2.09; W 1.05 2.70 1.09; W 1.17 -0.36 -2.89; W -2.42 -1.85 -0.80; W 0.20 -1.48 2.78; W 2.58 -1.64 0.96; W -0.07 1.16 3.11; W 0.70 2.23 -2.44; W 3.26 1.03 0.32"}}}, {"hop": 4, "cell": 3, "between_sites_of": "W", "no_barrier": "From both sites the guest relaxed to within 1 Å of one place, so it makes no hop between them.", "left_the_site": "With no vacancy beside it, the guest slid 1.2 Å off the site.", "no_binding": "The guest's places with and without the vacancy are 1.9 Å apart, so the difference between two sites would count as binding.", "substitution_energy_eV": {"r²SCAN": 4.66, "PBEsol": 4.82, "RPBE": 4.88}, "barrier_of_the_host's_own_atom_eV": {"r²SCAN": 0.58, "PBEsol": 0.49, "RPBE": 0.55}, "vacancy's_formation_energy_with_no_guest_eV": {"r²SCAN": 2.36, "PBEsol": 2.52, "RPBE": 2.25}, "in_r²SCAN": {"with_no_vacancy": {"distance_from_the_site_Å": 1.2, "neighbours": {"B": {"count": 5, "shortest_Å": 2.57, "mean_Å": 2.87}, "N": {"count": 1, "shortest_Å": 2.78, "mean_Å": 2.78}, "W": {"count": 15, "shortest_Å": 2.68, "mean_Å": 3.36}}, "charge_e": 0.58, "volume_Å³": 13.2, "moment_μB": 0.0}, "at_the_start": {"neighbours": {"B": {"count": 5, "shortest_Å": 2.46, "mean_Å": 2.81}, "W": {"count": 14, "shortest_Å": 2.61, "mean_Å": 3.46}}, "charge_e": 0.58, "volume_Å³": 14.1, "moment_μB": 0.0, "atoms_near": "B -2.25 -0.98 0.13; W 0.43 -1.89 -1.74; B 0.74 2.52 0.43; B 1.75 -0.63 2.12; B 0.13 0.02 2.90; W -1.21 2.32 1.59; W 2.83 1.12 -0.42; B -0.05 -2.89 1.38; W 1.72 1.76 2.18; W 1.58 0.83 -2.88; W 2.27 -2.49 0.73; W -3.35 0.97 -0.08; W -1.77 -1.76 2.49; W -0.82 -0.12 -3.44; W -0.86 3.40 -0.77"}}}], "run_times": ["r²SCAN relaxations and elastic bands in our DFT code, for a hop into a vacancy, 4 runs (109 atoms): 33 to 39 s each on one H200.", "searches for lower electronic states, and single points in r²SCAN, PBEsol and RPBE, in our DFT code, 7 runs (109 to 110 atoms): 34 to 102 s each on one H200.", "a search for paths on the learned potential PET-MAD-S 1.6, 4 runs (109 atoms): 59 to 92 s each on 4 vCPUs (AMD EPYC).", "r²SCAN relaxations and elastic bands in our DFT code, for a hop into a vacancy, 4 runs (109 atoms): 19 to 40 s each on one H100.", "searches for lower electronic states, and single points in r²SCAN, PBEsol and RPBE, in our DFT code, 8 runs (109 to 110 atoms): 29 to 40 s each on one H100.", "r²SCAN relaxations in our DFT code, of a guest on the host's site, 4 runs (110 atoms): 156 to 406 s each on 8 vCPUs (AMD EPYC 9755).", "r²SCAN relaxation of an element's crystal in our DFT code, 2 runs (1 atoms): 8 to 9 s each on 8 vCPUs (AMD EPYC).", "PBEsol relaxation of an element's crystal in our DFT code, 2 runs (1 atoms): 7 s each on 8 vCPUs (AMD EPYC).", "RPBE relaxation of an element's crystal in our DFT code, 2 runs (1 atoms): 8 s each on 8 vCPUs (AMD EPYC)."]}